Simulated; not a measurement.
{"formula": "C9H14GdN3O10", "space_group": "P-1", "property": "magnetic ground state among collinear orders", "method": {"name": "r²SCAN+rVV10", "program": "dft", "known_error": "On compounds whose moments are Gd's in our tests, it told rightly whether a magnet has a net moment or is an antiferromagnet in 74 of 88, and gave a net moment to 14 of the 68 antiferromagnets. Its competing phases and elements may have used any of our builds. Put on one zero, their energies agreed within 0.13 meV per atom in nine of ten, but about one magnetic run in fifty ended in another state."}, "notes": ["The moments are spins alone, and a site's is that within a sphere whose radius is about 0.4 of its atom's shortest bond.", "The gap in r²SCAN+rVV10 is typically 20 to 30% too narrow, by our tests."], "caution": "Some of these results are doubtful; see the notes after them.", "structure": {"cell": {"a": 8.143, "b": 8.801, "c": 10.502, "alpha": 82.21, "beta": 71.88, "gamma": 71.24}, "sites": [["N", "2i", 0.2106, 0.2309, 0.0767], ["N", "2i", 0.2226, 0.119, 0.2907], ["N", "2i", 0.2812, 0.3666, 0.2179], ["H", "2i", 0.0644, 0.5767, 0.3893], ["H", "2i", 0.0882, 0.6985, 0.2434], ["H", "2i", 0.0804, 0.1548, 0.9693], ["H", "2i", 0.1259, 0.3401, 0.9111], ["H", "2i", 0.252, 0.7756, 0.7659], ["H", "2i", 0.2443, 0.8506, 0.9915], ["H", "2i", 0.2633, 0.6591, 0.6563], ["H", "2i", 0.2826, 0.6707, 0.966], ["H", "2i", 0.2783, 0.4084, 0.5552], ["H", "2i", 0.4088, 0.5444, 0.1545], ["H", "2i", 0.4167, 0.4524, 0.3137], ["H", "2i", 0.4193, 0.0163, 0.8944], ["H", "2i", 0.4229, 0.3956, 0.6244], ["H", "2i", 0.4532, 0.1984, 0.8183], ["Gd", "2i", 0.2483, 0.9887, 0.5115], ["C", "2i", 0.1604, 0.6301, 0.3147], ["C", "2i", 0.1805, 0.2188, 0.949], ["C", "2i", 0.1943, 0.7476, 0.3856], ["C", "2i", 0.2102, 0.0993, 0.1691], ["C", "2i", 0.2558, 0.3623, 0.0948], ["C", "2i", 0.253, 0.2502, 0.3166], ["C", "2i", 0.3198, 0.0902, 0.7283], ["C", "2i", 0.3302, 0.5007, 0.2479], ["C", "2i", 0.3551, 0.1308, 0.8491], ["O", "2i", 0.0602, 0.8569, 0.4507], ["O", "2i", 0.1626, 0.1003, 0.7293], ["O", "2i", 0.1983, 0.9749, 0.1374], ["O", "2i", 0.2503, 0.7701, 0.6732], ["O", "2i", 0.2605, 0.2645, 0.4323], ["O", "2i", 0.2718, 0.4685, 0.0076], ["O", "2i", 0.2926, 0.773, 0.9212], ["O", "2i", 0.2989, 0.4553, 0.6253], ["O", "2i", 0.3512, 0.7404, 0.3853], ["O", "2i", 0.451, 0.039, 0.624]], "relaxed_in": "r²SCAN+rVV10", "starting_structure": "a measured one from the Crystallography Open Database"}, "values": {"magnetic_order": "ferromagnetic", "kind_of_order_is_decided_in_this_method": false, "net_moment_μB_per_formula_unit": 7.0, "magnetisation_T": 0.24, "site_moments_μB": {"Gd": 6.89}, "list_of_orders": [{"order": "spins opposed in none of the Gd–Gd pairs at 4.06 Å, all at 8.26 Å and none at 9.79 Å", "energy_meV_per_magnetic_atom": 0.0}, {"order": "parallel spins", "energy_meV_per_magnetic_atom": 0}, {"order": "spins opposed in none of the Gd–Gd pairs at 4.06 Å, none at 8.26 Å and all at 9.79 Å", "energy_meV_per_magnetic_atom": 0.0}, {"order": "spins opposed in none of the Gd–Gd pairs at 4.06 Å, all at 8.26 Å and all at 9.79 Å", "energy_meV_per_magnetic_atom": 0.0}, {"order": "spins opposed in all of the Gd–Gd pairs at 4.06 Å, none at 8.26 Å and none at 9.79 Å", "energy_meV_per_magnetic_atom": 0.2}]}, "ground_state": {"method": "r²SCAN+rVV10", "program": "dft", "energy_above_hull_meV_per_atom": 104}, "notes_on_the_results": {"notes": ["By their coarse meshes of k-points, the list's energies can be several meV off.", "The lowest orders that were compared lie within 1 meV per magnetic atom of each other, so in this method the crystal would order only below about 10 K, if at all, unless other pairs of spins couple more strongly.", "The magnetic order is undecided, since the lowest states are too close to rank with confidence. One of them has opposed spins and no net moment, and the values are for another.", "This is the lowest state found from 16 collinear starts. The list's distances and energies, per Gd, are from rougher runs with fewer k-points, on the structure relaxed from parallel spins. With the full k-points, and relaxed only where that promised a gain, the best other state lies within 0.1 meV per Gd of it. The list leaves out further states, from +0.2 up."]}}